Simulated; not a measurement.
{"material": "amorphous Be₀.₇Mg₀.₃O₀.₇₃N₀.₁₈ on InAs", "family": "amorphous insulators on silicon, germanium and other cubic channels", "design": {"channel": "InAs", "host": "Be", "guest": "Mg", "share": 0.3, "nitrogen": 0.2}, "what": "one periodic stack of amorphous Be₀.₇Mg₀.₃O₀.₇₃N₀.₁₈ and InAs(001), with two interfaces", "formula": "Be84In48Mg36As40N24O96", "method": "A stack is periodic, with two abrupt interfaces on InAs(001), and has no native oxide, interlayer, hydrogen or fixed charge. Both of the channel's faces end in In. The insulator has just enough extra anions to take the electrons of the faces' cut bonds. The insulator was melted and quenched between the faces by the learned potential PET-MAD, with every mass set to 25 u, under restraints that keep the channel whole, its back bonds free of anions, the anions apart and the film unpolarised. Then r²SCAN relaxed it for up to about eight steps at one k-point, with the channel's inner planes held, and lined up the two sides by the potentials at their atoms. The insulator's edges are medians over 6 cells of the glass alone, which PET-MAD quenched and r²SCAN relaxed. They are from PBE0 with 1/ε∞ of exact exchange, in one snapshot of PET-MAD's zero-point and 300 K vibrations. The channel's edges are HSE06's at r²SCAN's lattice, with the valence edge raised as spin–orbit coupling raises r²SCAN's. The code is our DFT code, but for the channel's lattice and spin–orbit shift and the glass's ε∞, which are VASP's.", "check_against_measurements": {"summary": "This method failed its check, against internal photoemission from one group on 12 channels and photoemission from seven groups on silicon. Between channels, a change in the insulator's conduction edge over the channel's valence edge was 0.68 eV off (root mean square), where 0.5 was allowed and predicting no change gives 0.70. A change of insulator was 0.69 eV off for electrons, against 0.64, and 0.87 for holes, against 0.92. Without silica, both were about twice as far off as predicting no change. Against internal photoemission, the conduction edges of insulators other than silica lay 0.5 eV too low on silicon, on average, and 0.5 eV too high on germanium. Barriers for holes were 0.7 eV too high on average, and Al₂O₃'s and HfO₂'s on silicon 0.9 to 2.3 eV too high. Nine of the alloy channels weren't compared, SiGe among them. The channel's gap, which the barrier for electrons subtracts, is unchecked, as are the density, the permittivity and the bonds.", "properties": {}}, "caveats": ["The potential feels no long-range field, and it sets where the ions near the interface end up, and so the interface's dipole. Melting eight pairs again in r²SCAN moved their mean barriers by up to 0.7 eV, and the standard errors leave that out.", "A stack has a gap if r²SCAN gives it over 0.3 eV at its one k-point. The others are averaged in, and the mean is unsound if they are the majority.", "By our own rule, a cell is partly crystallised if its cations' strongest Bragg peak is over half a perfect crystal's. Glassy ones have 0.15 to 0.4 of it, and some lie between.", "The hybrid's gaps of these glasses can miss those of real films by about 2 eV either way. Silica's is 9.9 eV against a measured 8.9 (Afanas'ev and Stesmans, 2000)."], "this_stack": {"electron_barrier_ev": 3.469, "hole_barrier_ev": 2.123, "r2scan_gap_at_one_k_point_ev": 1.229}, "mean_of_all_stacks": {"electron_barrier_ev": 3.665, "hole_barrier_ev": 1.927, "percent_with_a_gap": 80.0}, "partly_crystallised": false, "strongest_bragg_peak_of_the_cations": 0.091, "mean_atom_of_the_channel_faces": {"bonds_to_insulator_anions": 2.312, "bonds_to_insulator_cations": 0.688, "bonds_along_the_face": 0.0, "share_with_under_four_bonds": 0.0}, "largest_force_left_ev_angstrom": 0.149, "quench_ps": 14.4, "structure_from_learned_potential": {"lattice_angstrom": [[12.219, 0.0, 0.0], [0.0, 12.219, 0.0], [0.0, 0.0, 33.001]], "sites_fractional": [["In", 0.9977, 0.0004, 0.4762], ["In", 0.2493, 0.2138, 0.4624], ["In", 0.0437, 0.5307, 0.4715], ["In", 0.2268, 0.7628, 0.4594], ["In", 0.458, 0.9622, 0.4656], ["In", 0.7628, 0.2779, 0.4538], ["In", 0.4814, 0.4952, 0.4562], ["In", 0.7506, 0.7413, 0.4518], ["As", 0.1297, 0.3725, 0.4226], ["As", 0.3781, 0.1096, 0.4139], ["As", 0.1009, 0.8848, 0.4158], ["As", 0.3604, 0.6318, 0.4164], ["As", 0.6296, 0.3969, 0.4108], ["As", 0.8834, 0.1247, 0.4213], ["As", 0.619, 0.8797, 0.4184], ["As", 0.8914, 0.6148, 0.4183], ["In", 0.0035, 0.2528, 0.3721], ["In", 0.2422, 0.9953, 0.3695], ["In", 0.9991, 0.7493, 0.3686], ["In", 0.2458, 0.4948, 0.3704], ["In", 0.5031, 0.2523, 0.371], ["In", 0.7549, 0.0056, 0.3714], ["In", 0.4973, 0.7474, 0.3699], ["In", 0.7597, 0.5095, 0.3666], ["As", 0.125, 0.125, 0.324], ["As", 0.375, 0.375, 0.324], ["As", 0.125, 0.625, 0.324], ["As", 0.375, 0.875, 0.324], ["As", 0.625, 0.125, 0.324], ["As", 0.875, 0.375, 0.324], ["As", 0.625, 0.625, 0.324], ["As", 0.875, 0.875, 0.324], ["In", 0.0, 0.0, 0.2777], ["In", 0.25, 0.25, 0.2777], ["In", 0.0, 0.5, 0.2777], ["In", 0.25, 0.75, 0.2777], ["In", 0.5, 0.0, 0.2777], ["In", 0.75, 0.25, 0.2777], ["In", 0.5, 0.5, 0.2777], ["In", 0.75, 0.75, 0.2777], ["As", 0.125, 0.375, 0.2314], ["As", 0.375, 0.125, 0.2314], ["As", 0.125, 0.875, 0.2314], ["As", 0.375, 0.625, 0.2314], ["As", 0.625, 0.375, 0.2314], ["As", 0.875, 0.125, 0.2314], ["As", 0.625, 0.875, 0.2314], ["As", 0.875, 0.625, 0.2314], ["In", 0.0, 0.25, 0.1851], ["In", 0.25, 0.0, 0.1851], ["In", 0.0, 0.75, 0.1851], ["In", 0.25, 0.5, 0.1851], ["In", 0.5, 0.25, 0.1851], ["In", 0.75, 0.0, 0.1851], ["In", 0.5, 0.75, 0.1851], ["In", 0.75, 0.5, 0.1851], ["As", 0.125, 0.125, 0.1388], ["As", 0.375, 0.375, 0.1388], ["As", 0.125, 0.625, 0.1388], ["As", 0.375, 0.875, 0.1388], ["As", 0.625, 0.125, 0.1388], ["As", 0.875, 0.375, 0.1388], ["As", 0.625, 0.625, 0.1388], ["As", 0.875, 0.875, 0.1388], ["In", 0.0012, 0.0005, 0.0937], ["In", 0.2508, 0.2513, 0.0931], ["In", 0.0013, 0.5005, 0.091], ["In", 0.2611, 0.7413, 0.0923], ["In", 0.5052, 0.9945, 0.091], ["In", 0.748, 0.2524, 0.0921], ["In", 0.4938, 0.5065, 0.0924], ["In", 0.7536, 0.748, 0.0918], ["As", 0.128, 0.3717, 0.0442], ["As", 0.374, 0.1246, 0.0451], ["As", 0.142, 0.8811, 0.0506], ["As", 0.3814, 0.6291, 0.0377], ["As", 0.6183, 0.3811, 0.049], ["As", 0.8851, 0.1323, 0.0476], ["As", 0.6475, 0.8857, 0.0424], ["As", 0.8797, 0.6286, 0.0422], ["In", 0.018, 0.2317, 0.996], ["In", 0.2251, 0.0281, 0.9998], ["In", 0.0059, 0.7805, 0.0049], ["In", 0.252, 0.487, 0.9948], ["In", 0.5111, 0.2384, 0.0014], ["In", 0.7866, 0.017, 0.9924], ["In", 0.5463, 0.7424, 0.998], ["In", 0.7426, 0.4968, 0.9996], ["Mg", 0.7963, 0.6396, 0.9255], ["N", 0.7529, 0.8133, 0.6702], ["O", 0.045, 0.9435, 0.907], ["Be", 0.0011, 0.881, 0.8037], ["O", 0.0574, 0.8393, 0.5538], ["Be", 0.2113, 0.6215, 0.5306], ["Be", 0.8474, 0.7804, 0.8676], ["Be", 0.6472, 0.8855, 0.6823], ["Be", 0.4298, 0.3051, 0.8319], ["Be", 0.3076, 0.3826, 0.7078], ["Mg", 0.0286, 0.7704, 0.6174], ["N", 0.0569, 0.3301, 0.8316], ["Be", 0.6329, 0.306, 0.8258], ["O", 0.4091, 0.3239, 0.6876], ["Be", 0.7843, 0.4886, 0.6749], ["O", 0.5231, 0.1369, 0.5901], ["O", 0.1464, 0.154, 0.6601], ["Mg", 0.0676, 0.2515, 0.7001], ["O", 0.9051, 0.5361, 0.9449], ["Be", 0.6212, 0.1077, 0.9463], ["Be", 0.0962, 0.3674, 0.9293], ["O", 0.5226, 0.7766, 0.5298], ["Be", 0.9119, 0.218, 0.9162], ["Be", 0.0125, 0.9506, 0.7224], ["O", 0.0016, 0.4635, 0.5312], ["O", 0.9027, 0.7013, 0.5257], ["Be", 0.9214, 0.4118, 0.7232], ["O", 0.1119, 0.1622, 0.7801], ["O", 0.7185, 0.6001, 0.6833], ["Be", 0.1206, 0.2593, 0.8633], ["O", 0.2849, 0.0871, 0.7241], ["Be", 0.8973, 0.6909, 0.7908], ["N", 0.1442, 0.6877, 0.7277], ["Mg", 0.67, 0.3981, 0.5435], ["Mg", 0.8112, 0.7867, 0.5669], ["O", 0.9306, 0.9099, 0.9694], ["Be", 0.4187, 0.4322, 0.5864], ["Be", 0.0997, 0.6806, 0.7719], ["O", 0.0885, 0.7621, 0.9469], ["Be", 0.9357, 0.3399, 0.8521], ["N", 0.6719, 0.1891, 0.9081], ["Be", 0.7273, 0.7314, 0.7118], ["Be", 0.5663, 0.6305, 0.9317], ["Mg", 0.0653, 0.0051, 0.6476], ["Be", 0.0035, 0.163, 0.5819], ["O", 0.1944, 0.5018, 0.7904], ["Be", 0.5504, 0.2594, 0.5785], ["Be", 0.4724, 0.7811, 0.7122], ["O", 0.4144, 0.8812, 0.7328], ["O", 0.7908, 0.5111, 0.5493], ["N", 0.7483, 0.9501, 0.7933], ["Mg", 0.2623, 0.2121, 0.7628], ["Be", 0.4107, 0.9447, 0.7763], ["O", 0.9955, 0.612, 0.7832], ["O", 0.2049, 0.6304, 0.6516], ["O", 0.897, 0.8786, 0.6056], ["N", 0.9216, 0.7865, 0.8257], ["Be", 0.3699, 0.3319, 0.5174], ["O", 0.652, 0.9767, 0.7149], ["O", 0.3063, 0.4911, 0.855], ["Be", 0.2661, 0.4207, 0.8191], ["O", 0.3201, 0.308, 0.8081], ["O", 0.7041, 0.6755, 0.507], ["O", 0.5392, 0.2994, 0.534], ["N", 0.5832, 0.719, 0.7301], ["Mg", 0.2431, 0.6352, 0.8384], ["Mg", 0.5735, 0.1091, 0.8613], ["Be", 0.6861, 0.2767, 0.9493], ["Be", 0.5277, 0.2732, 0.4889], ["O", 0.6263, 0.4964, 0.6036], ["Be", 0.0507, 0.5469, 0.5665], ["O", 0.1792, 0.5377, 0.5638], ["O", 0.743, 0.0169, 0.8651], ["Mg", 0.4484, 0.0236, 0.7051], ["Mg", 0.6165, 0.1538, 0.7623], ["Be", 0.8786, 0.4266, 0.5304], ["Mg", 0.5886, 0.9959, 0.6186], ["O", 0.4934, 0.5405, 0.6716], ["O", 0.2569, 0.8369, 0.8625], ["Be", 0.7779, 0.9283, 0.6192], ["Be", 0.2446, 0.9575, 0.5138], ["O", 0.5311, 0.8901, 0.6603], ["Be", 0.7402, 0.2491, 0.87], ["Mg", 0.7451, 0.1597, 0.599], ["O", 0.6105, 0.495, 0.7417], ["O", 0.5453, 0.1471, 0.6825], ["Be", 0.8255, 0.224, 0.5378], ["Be", 0.0653, 0.0076, 0.8692], ["O", 0.9993, 0.3332, 0.7483], ["Be", 0.536, 0.583, 0.6214], ["Be", 0.3943, 0.7759, 0.5238], ["Mg", 0.0767, 0.5214, 0.6494], ["O", 0.9502, 0.914, 0.7624], ["Be", 0.0374, 0.7197, 0.8368], ["Be", 0.8374, 0.8473, 0.7814], ["Be", 0.0478, 0.2747, 0.7876], ["O", 0.5547, 0.3313, 0.9469], ["Be", 0.2197, 0.616, 0.698], ["Be", 0.4207, 0.0349, 0.9232], ["N", 0.6986, 0.9115, 0.5724], ["N", 0.1213, 0.6684, 0.4986], ["N", 0.6765, 0.1844, 0.8192], ["Mg", 0.9124, 0.332, 0.6298], ["Mg", 0.4377, 0.1912, 0.639], ["Mg", 0.2786, 0.4288, 0.9064], ["N", 0.1428, 0.913, 0.7128], ["Mg", 0.4874, 0.7088, 0.7889], ["O", 0.4902, 0.0495, 0.7685], ["O", 0.6938, 0.3756, 0.8581], ["O", 0.346, 0.0609, 0.6493], ["O", 0.5205, 0.5596, 0.5146], ["Be", 0.8864, 0.5925, 0.6157], ["Be", 0.9642, 0.9389, 0.5665], ["Be", 0.3915, 0.5879, 0.6943], ["O", 0.2718, 0.9345, 0.7852], ["Mg", 0.5727, 0.496, 0.8585], ["Be", 0.1984, 0.8751, 0.8205], ["O", 0.1081, 0.248, 0.5834], ["Be", 0.5749, 0.8687, 0.5578], ["N", 0.2977, 0.5151, 0.7168], ["O", 0.336, 0.662, 0.7864], ["O", 0.8893, 0.2232, 0.5802], ["O", 0.1556, 0.8796, 0.6238], ["Be", 0.4136, 0.5588, 0.5438], ["O", 0.4707, 0.2432, 0.8701], ["N", 0.8105, 0.3286, 0.5107], ["N", 0.0963, 0.0968, 0.9672], ["O", 0.7805, 0.6609, 0.6053], ["O", 0.513, 0.5305, 0.9126], ["Be", 0.9902, 0.0202, 0.9464], ["O", 0.0694, 0.3551, 0.6486], ["Be", 0.8073, 0.6207, 0.5261], ["O", 0.5777, 0.7025, 0.6275], ["Be", 0.1109, 0.0897, 0.8164], ["Mg", 0.5986, 0.9135, 0.7671], ["O", 0.6664, 0.1729, 0.9852], ["Be", 0.4825, 0.4346, 0.9403], ["Be", 0.4976, 0.0497, 0.5572], ["Mg", 0.9471, 0.6503, 0.72], ["O", 0.4859, 0.1295, 0.9433], ["O", 0.7471, 0.1557, 0.7199], ["O", 0.4792, 0.8606, 0.8064], ["Be", 0.2535, 0.0995, 0.6781], ["Mg", 0.2792, 0.785, 0.7492], ["Mg", 0.2536, 0.7948, 0.6617], ["Be", 0.1339, 0.9329, 0.5789], ["N", 0.981, 0.3139, 0.9409], ["N", 0.7139, 0.7975, 0.8654], ["Be", 0.8129, 0.2537, 0.7018], ["Be", 0.8565, 0.0838, 0.6663], ["O", 0.741, 0.1192, 0.5355], ["O", 0.9043, 0.7498, 0.9081], ["Be", 0.6338, 0.1249, 0.5075], ["Be", 0.8828, 0.8576, 0.6748], ["O", 0.596, 0.628, 0.8206], ["O", 0.1586, 0.0439, 0.4936], ["Be", 0.8899, 0.4109, 0.9454], ["Mg", 0.4053, 0.8845, 0.8558], ["O", 0.5286, 0.3804, 0.8119], ["Be", 0.7334, 0.9071, 0.8403], ["O", 0.1194, 0.1244, 0.8638], ["O", 0.2084, 0.3171, 0.7223], ["O", 0.248, 0.9802, 0.5597], ["O", 0.9818, 0.7707, 0.6803], ["O", 0.7224, 0.5787, 0.8776], ["N", 0.3323, 0.8682, 0.4944], ["Be", 0.9806, 0.8359, 0.9287], ["O", 0.8989, 0.2095, 0.6696], ["N", 0.7992, 0.3873, 0.7076], ["N", 0.9257, 0.9871, 0.6875], ["Mg", 0.6166, 0.8746, 0.9082], ["O", 0.1481, 0.4849, 0.9396], ["Be", 0.7433, 0.5366, 0.596], ["Be", 0.533, 0.2694, 0.6984], ["Be", 0.7597, 0.0717, 0.9085], ["Be", 0.6219, 0.3794, 0.6235], ["Mg", 0.1943, 0.8695, 0.9165], ["Mg", 0.0392, 0.6119, 0.9214], ["O", 0.2958, 0.0043, 0.9327], ["O", 0.0825, 0.9638, 0.8252], ["Mg", 0.1789, 0.1264, 0.5496], ["Be", 0.6662, 0.3885, 0.7158], ["N", 0.2656, 0.251, 0.522], ["O", 0.6632, 0.6229, 0.9656], ["Be", 0.4887, 0.7893, 0.6341], ["O", 0.5359, 0.0465, 0.5135], ["O", 0.8832, 0.0968, 0.9314], ["Be", 0.0251, 0.7394, 0.5267], ["Be", 0.5816, 0.6702, 0.5185], ["O", 0.6719, 0.2964, 0.5938], ["O", 0.4705, 0.3429, 0.6129], ["O", 0.8337, 0.4778, 0.6302], ["O", 0.0875, 0.6271, 0.8629], ["Be", 0.6692, 0.0877, 0.687], ["O", 0.6864, 0.9921, 0.9417], ["Be", 0.6763, 0.6786, 0.8529], ["N", 0.8133, 0.7205, 0.755], ["O", 0.8867, 0.9564, 0.5247], ["O", 0.4256, 0.3382, 0.4728], ["O", 0.4809, 0.9395, 0.5779], ["Be", 0.2251, 0.9834, 0.7412], ["Be", 0.2846, 0.5631, 0.7634], ["Be", 0.1216, 0.2526, 0.6296], ["O", 0.3607, 0.4339, 0.5451], ["Be", 0.5943, 0.5906, 0.7041], ["O", 0.4292, 0.5563, 0.5946], ["Be", 0.0878, 0.794, 0.7069], ["O", 0.8951, 0.4598, 0.8511], ["O", 0.7719, 0.372, 0.9572], ["O", 0.6056, 0.3631, 0.671], ["Be", 0.5328, 0.2374, 0.9127], ["O", 0.5283, 0.7542, 0.9345], ["Be", 0.7787, 0.4707, 0.8637], ["Mg", 0.1953, 0.1376, 0.9196], ["Mg", 0.3375, 0.9412, 0.606], ["Mg", 0.0375, 0.4994, 0.8272], ["O", 0.3684, 0.7129, 0.6978], ["N", 0.0413, 0.0411, 0.5824], ["Mg", 0.2964, 0.6435, 0.6019], ["O", 0.3654, 0.4182, 0.9562], ["O", 0.183, 0.2954, 0.9033], ["O", 0.9945, 0.5052, 0.7037], ["Be", 0.4839, 0.41, 0.6645], ["Be", 0.5546, 0.4014, 0.7665], ["O", 0.3662, 0.7859, 0.6198], ["Be", 0.7713, 0.9915, 0.5421], ["N", 0.0053, 0.6093, 0.6045], ["O", 0.331, 0.6657, 0.5363], ["Be", 0.7045, 0.7052, 0.643], ["Mg", 0.1815, 0.3733, 0.5511], ["Mg", 0.1234, 0.4501, 0.7391], ["O", 0.6158, 0.1978, 0.4707], ["O", 0.4911, 0.9797, 0.8886], ["O", 0.5798, 0.2996, 0.7411], ["Be", 0.7417, 0.069, 0.8211], ["O", 0.8695, 0.2476, 0.8733], ["Mg", 0.8092, 0.0069, 0.7369], ["N", 0.7391, 0.0495, 0.6425], ["O", 0.1302, 0.7666, 0.8053], ["Mg", 0.6805, 0.6227, 0.7698]]}, "structure_after_r2scan": {"lattice_angstrom": [[12.219, 0.0, 0.0], [0.0, 12.219, 0.0], [0.0, 0.0, 33.001]], "sites_fractional": [["In", 0.9925, 0.9941, 0.4711], ["In", 0.2616, 0.2335, 0.4611], ["In", 0.0328, 0.5319, 0.4711], ["In", 0.2214, 0.7571, 0.4598], ["In", 0.4548, 0.9541, 0.4655], ["In", 0.758, 0.2743, 0.4533], ["In", 0.4813, 0.4942, 0.4571], ["In", 0.7837, 0.7797, 0.4716], ["As", 0.1269, 0.3767, 0.4225], ["As", 0.3775, 0.1079, 0.4143], ["As", 0.1019, 0.8802, 0.4137], ["As", 0.3604, 0.631, 0.4168], ["As", 0.6271, 0.3964, 0.4102], ["As", 0.8815, 0.1258, 0.4191], ["As", 0.6248, 0.8701, 0.4231], ["As", 0.8806, 0.6286, 0.4231], ["In", 0.0041, 0.2534, 0.372], ["In", 0.2428, 0.9956, 0.3698], ["In", 0.9941, 0.7438, 0.3694], ["In", 0.2459, 0.4954, 0.3707], ["In", 0.5011, 0.2489, 0.3716], ["In", 0.7476, 0.9993, 0.3734], ["In", 0.5021, 0.749, 0.3721], ["In", 0.7619, 0.5147, 0.3691], ["As", 0.125, 0.125, 0.324], ["As", 0.375, 0.375, 0.324], ["As", 0.125, 0.625, 0.324], ["As", 0.375, 0.875, 0.324], ["As", 0.625, 0.125, 0.324], ["As", 0.875, 0.375, 0.324], ["As", 0.625, 0.625, 0.324], ["As", 0.875, 0.875, 0.324], ["In", 0.0, 0.0, 0.2777], ["In", 0.25, 0.25, 0.2777], ["In", 0.0, 0.5, 0.2777], ["In", 0.25, 0.75, 0.2777], ["In", 0.5, 0.0, 0.2777], ["In", 0.75, 0.25, 0.2777], ["In", 0.5, 0.5, 0.2777], ["In", 0.75, 0.75, 0.2777], ["As", 0.125, 0.375, 0.2314], ["As", 0.375, 0.125, 0.2314], ["As", 0.125, 0.875, 0.2314], ["As", 0.375, 0.625, 0.2314], ["As", 0.625, 0.375, 0.2314], ["As", 0.875, 0.125, 0.2314], ["As", 0.625, 0.875, 0.2314], ["As", 0.875, 0.625, 0.2314], ["In", 0.0, 0.25, 0.1851], ["In", 0.25, 0.0, 0.1851], ["In", 0.0, 0.75, 0.1851], ["In", 0.25, 0.5, 0.1851], ["In", 0.5, 0.25, 0.1851], ["In", 0.75, 0.0, 0.1851], ["In", 0.5, 0.75, 0.1851], ["In", 0.75, 0.5, 0.1851], ["As", 0.125, 0.125, 0.1388], ["As", 0.375, 0.375, 0.1388], ["As", 0.125, 0.625, 0.1388], ["As", 0.375, 0.875, 0.1388], ["As", 0.625, 0.125, 0.1388], ["As", 0.875, 0.375, 0.1388], ["As", 0.625, 0.625, 0.1388], ["As", 0.875, 0.875, 0.1388], ["In", 0.9996, 0.0015, 0.0933], ["In", 0.2485, 0.2523, 0.0926], ["In", 0.9991, 0.501, 0.0909], ["In", 0.2608, 0.7408, 0.092], ["In", 0.5031, 0.995, 0.0907], ["In", 0.7452, 0.2539, 0.0918], ["In", 0.4932, 0.5057, 0.0915], ["In", 0.7521, 0.748, 0.0917], ["As", 0.1181, 0.3657, 0.0439], ["As", 0.3645, 0.1187, 0.0454], ["As", 0.1369, 0.8769, 0.0509], ["As", 0.3739, 0.6237, 0.0369], ["As", 0.6146, 0.3776, 0.0477], ["As", 0.8758, 0.1273, 0.0479], ["As", 0.6418, 0.8819, 0.0426], ["As", 0.8737, 0.6238, 0.0424], ["In", 0.0065, 0.2233, 0.9954], ["In", 0.2155, 0.0206, 0.9993], ["In", 0.9994, 0.7741, 0.006], ["In", 0.2391, 0.4802, 0.9938], ["In", 0.5024, 0.2304, 0.0024], ["In", 0.7765, 0.0109, 0.9923], ["In", 0.5398, 0.7357, 0.9988], ["In", 0.7407, 0.4898, 0.9972], ["Mg", 0.7817, 0.6309, 0.925], ["N", 0.7446, 0.7897, 0.6777], ["O", 0.0323, 0.932, 0.9079], ["Be", 0.9978, 0.8557, 0.8027], ["O", 0.0468, 0.8275, 0.5567], ["Be", 0.2043, 0.6126, 0.5309], ["Be", 0.8371, 0.7658, 0.8687], ["Be", 0.6438, 0.8733, 0.6823], ["Be", 0.4166, 0.2883, 0.8321], ["Be", 0.296, 0.3643, 0.7069], ["Mg", 0.0402, 0.74, 0.6228], ["N", 0.0435, 0.3126, 0.8315], ["Be", 0.62, 0.2897, 0.8258], ["O", 0.3998, 0.3045, 0.6872], ["Be", 0.7721, 0.4667, 0.6751], ["O", 0.5071, 0.1309, 0.5901], ["O", 0.1372, 0.1375, 0.6595], ["Mg", 0.0576, 0.2334, 0.7001], ["O", 0.8874, 0.5243, 0.9471], ["Be", 0.6068, 0.095, 0.9474], ["Be", 0.0827, 0.3548, 0.9285], ["O", 0.5142, 0.7723, 0.5303], ["Be", 0.8968, 0.2032, 0.9164], ["Be", 0.0044, 0.9214, 0.7216], ["O", 0.9876, 0.4595, 0.5285], ["O", 0.8944, 0.6948, 0.526], ["Be", 0.9105, 0.3952, 0.7235], ["O", 0.0987, 0.1454, 0.7796], ["O", 0.7047, 0.5735, 0.6834], ["Be", 0.1095, 0.2431, 0.8629], ["O", 0.2729, 0.0688, 0.7236], ["Be", 0.8804, 0.6715, 0.7941], ["N", 0.1398, 0.6596, 0.7311], ["Mg", 0.6583, 0.3906, 0.544], ["Mg", 0.7915, 0.7655, 0.5716], ["O", 0.9202, 0.8984, 0.9704], ["Be", 0.4105, 0.4285, 0.5879], ["Be", 0.0824, 0.6631, 0.7727], ["O", 0.0784, 0.7508, 0.948], ["Be", 0.9226, 0.3213, 0.8522], ["N", 0.6576, 0.1743, 0.9087], ["Be", 0.7085, 0.7247, 0.7197], ["Be", 0.5537, 0.6206, 0.933], ["Mg", 0.0537, 0.9932, 0.6481], ["Be", 0.9954, 0.1521, 0.5808], ["O", 0.1821, 0.4844, 0.7899], ["Be", 0.5356, 0.2512, 0.5787], ["Be", 0.4555, 0.7559, 0.7151], ["O", 0.3984, 0.8615, 0.7321], ["O", 0.7809, 0.502, 0.5505], ["N", 0.7393, 0.9342, 0.795], ["Mg", 0.2502, 0.1936, 0.7625], ["Be", 0.4005, 0.9269, 0.7756], ["O", 0.9798, 0.5959, 0.7851], ["O", 0.1843, 0.6404, 0.6503], ["O", 0.882, 0.8626, 0.6075], ["N", 0.9096, 0.77, 0.8272], ["Be", 0.3827, 0.3222, 0.5214], ["O", 0.6452, 0.9621, 0.716], ["O", 0.2987, 0.4681, 0.8542], ["Be", 0.2568, 0.4023, 0.8171], ["O", 0.3084, 0.288, 0.8074], ["O", 0.6996, 0.6773, 0.5141], ["O", 0.5194, 0.2923, 0.5336], ["N", 0.5679, 0.6977, 0.7329], ["Mg", 0.2317, 0.6072, 0.8366], ["Mg", 0.5599, 0.0941, 0.8621], ["Be", 0.6731, 0.2644, 0.9488], ["Be", 0.5222, 0.2655, 0.4876], ["O", 0.6149, 0.4832, 0.6039], ["Be", 0.042, 0.5297, 0.5656], ["O", 0.1701, 0.5237, 0.5616], ["O", 0.7237, 0.9997, 0.8669], ["Mg", 0.4429, 0.0034, 0.7047], ["Mg", 0.6087, 0.1335, 0.7629], ["Be", 0.8674, 0.4197, 0.53], ["Mg", 0.5706, 0.9999, 0.6227], ["O", 0.4843, 0.5218, 0.6726], ["O", 0.2409, 0.8313, 0.863], ["Be", 0.7692, 0.9315, 0.6119], ["Be", 0.2352, 0.9486, 0.5131], ["O", 0.5281, 0.883, 0.6605], ["Be", 0.7267, 0.2307, 0.8693], ["Mg", 0.7391, 0.1496, 0.5977], ["O", 0.5987, 0.4728, 0.7427], ["O", 0.5385, 0.128, 0.6804], ["Be", 0.82, 0.2147, 0.5368], ["Be", 0.0536, 0.9922, 0.8691], ["O", 0.9898, 0.3171, 0.7477], ["Be", 0.5271, 0.5715, 0.6239], ["Be", 0.387, 0.7696, 0.5241], ["Mg", 0.0676, 0.507, 0.6508], ["O", 0.9408, 0.8887, 0.7621], ["Be", 0.0247, 0.7021, 0.837], ["Be", 0.8282, 0.8293, 0.7849], ["Be", 0.0361, 0.2586, 0.7871], ["O", 0.5404, 0.3184, 0.9471], ["Be", 0.2177, 0.6115, 0.6959], ["Be", 0.408, 0.0215, 0.9245], ["N", 0.6959, 0.9032, 0.5686], ["N", 0.1153, 0.6652, 0.4997], ["N", 0.665, 0.168, 0.8204], ["Mg", 0.9066, 0.3175, 0.6305], ["Mg", 0.4221, 0.1829, 0.6395], ["Mg", 0.266, 0.4118, 0.9061], ["N", 0.139, 0.8842, 0.714], ["Mg", 0.473, 0.6911, 0.7904], ["O", 0.481, 0.0298, 0.7676], ["O", 0.6809, 0.3596, 0.858], ["O", 0.3378, 0.0478, 0.6491], ["O", 0.5157, 0.5553, 0.5163], ["Be", 0.8776, 0.573, 0.617], ["Be", 0.9622, 0.9139, 0.5763], ["Be", 0.3824, 0.5668, 0.6949], ["O", 0.2616, 0.9215, 0.7863], ["Mg", 0.5593, 0.4787, 0.8595], ["Be", 0.1843, 0.8647, 0.8212], ["O", 0.104, 0.2332, 0.5826], ["Be", 0.5688, 0.8658, 0.5569], ["N", 0.2816, 0.4971, 0.7135], ["O", 0.3209, 0.6465, 0.7865], ["O", 0.8825, 0.2153, 0.5795], ["O", 0.1484, 0.8742, 0.6241], ["Be", 0.4071, 0.5545, 0.5452], ["O", 0.4554, 0.2286, 0.8712], ["N", 0.7984, 0.3212, 0.5113], ["N", 0.0831, 0.0861, 0.9677], ["O", 0.772, 0.6437, 0.6095], ["O", 0.5032, 0.5193, 0.914], ["Be", 0.9775, 0.0083, 0.9471], ["O", 0.0637, 0.3404, 0.6486], ["Be", 0.8, 0.6105, 0.5278], ["O", 0.5702, 0.6896, 0.6311], ["Be", 0.0971, 0.074, 0.8161], ["Mg", 0.5905, 0.8955, 0.7681], ["O", 0.6547, 0.1619, 0.9859], ["Be", 0.4703, 0.4231, 0.9411], ["Be", 0.4896, 0.0433, 0.557], ["Mg", 0.9162, 0.6324, 0.7201], ["O", 0.4731, 0.1155, 0.945], ["O", 0.7424, 0.1369, 0.7202], ["O", 0.4678, 0.8442, 0.8066], ["Be", 0.2452, 0.0858, 0.6778], ["Mg", 0.2605, 0.7717, 0.7516], ["Mg", 0.2492, 0.8017, 0.6647], ["Be", 0.1272, 0.9245, 0.579], ["N", 0.9671, 0.3015, 0.9399], ["N", 0.7027, 0.7803, 0.8678], ["Be", 0.8073, 0.2357, 0.7026], ["Be", 0.8488, 0.0669, 0.6671], ["O", 0.7411, 0.1065, 0.533], ["O", 0.8958, 0.7357, 0.9092], ["Be", 0.6317, 0.1141, 0.5061], ["Be", 0.8721, 0.8381, 0.675], ["O", 0.5799, 0.611, 0.823], ["O", 0.1461, 0.0295, 0.4942], ["Be", 0.8756, 0.3975, 0.9443], ["Mg", 0.3891, 0.8762, 0.8544], ["O", 0.5156, 0.3612, 0.8119], ["Be", 0.721, 0.8901, 0.842], ["O", 0.1093, 0.1087, 0.8636], ["O", 0.1984, 0.2982, 0.7221], ["O", 0.2384, 0.9706, 0.5594], ["O", 0.9737, 0.7503, 0.6827], ["O", 0.712, 0.562, 0.8781], ["N", 0.327, 0.8621, 0.4947], ["Be", 0.9702, 0.8241, 0.9297], ["O", 0.8935, 0.1928, 0.6699], ["N", 0.7888, 0.3676, 0.7083], ["N", 0.919, 0.9688, 0.6877], ["Mg", 0.6037, 0.8634, 0.9086], ["O", 0.1341, 0.4723, 0.9386], ["Be", 0.733, 0.5228, 0.5979], ["Be", 0.5254, 0.2493, 0.6978], ["Be", 0.7432, 0.0573, 0.9095], ["Be", 0.6143, 0.3661, 0.6237], ["Mg", 0.1818, 0.8569, 0.9173], ["Mg", 0.025, 0.6003, 0.9214], ["O", 0.2831, 0.992, 0.9347], ["O", 0.0686, 0.9492, 0.8252], ["Mg", 0.1738, 0.1177, 0.5464], ["Be", 0.6565, 0.3686, 0.7163], ["N", 0.2732, 0.2392, 0.523], ["O", 0.653, 0.616, 0.9662], ["Be", 0.4853, 0.7818, 0.6356], ["O", 0.5328, 0.0391, 0.5138], ["O", 0.8681, 0.0834, 0.9331], ["Be", 0.0181, 0.7311, 0.5281], ["Be", 0.5761, 0.667, 0.52], ["O", 0.6587, 0.2835, 0.5922], ["O", 0.4577, 0.3345, 0.613], ["O", 0.822, 0.4575, 0.6303], ["O", 0.0782, 0.6106, 0.8624], ["Be", 0.6636, 0.0723, 0.6879], ["O", 0.6712, 0.9795, 0.9433], ["Be", 0.6635, 0.6616, 0.8542], ["N", 0.7939, 0.6998, 0.7597], ["O", 0.847, 0.9248, 0.5015], ["O", 0.4227, 0.3359, 0.4718], ["O", 0.4765, 0.9339, 0.5786], ["Be", 0.2163, 0.9652, 0.7411], ["Be", 0.259, 0.5572, 0.7597], ["Be", 0.1153, 0.2379, 0.6292], ["O", 0.3563, 0.4287, 0.5459], ["Be", 0.5853, 0.5693, 0.7052], ["O", 0.4194, 0.5518, 0.5965], ["Be", 0.0823, 0.7642, 0.7087], ["O", 0.8834, 0.4419, 0.8532], ["O", 0.7583, 0.3589, 0.956], ["O", 0.5964, 0.3444, 0.6707], ["Be", 0.5181, 0.2229, 0.9134], ["O", 0.515, 0.7438, 0.9358], ["Be", 0.766, 0.4535, 0.8645], ["Mg", 0.181, 0.1238, 0.9194], ["Mg", 0.3313, 0.9335, 0.6048], ["Mg", 0.0233, 0.4807, 0.8268], ["O", 0.3534, 0.6906, 0.6977], ["N", 0.025, 0.0275, 0.5815], ["Mg", 0.2914, 0.6452, 0.6037], ["O", 0.3523, 0.4087, 0.9564], ["O", 0.1691, 0.281, 0.9036], ["O", 0.979, 0.4914, 0.7037], ["Be", 0.4748, 0.3925, 0.6648], ["Be", 0.5413, 0.379, 0.7664], ["O", 0.3618, 0.7829, 0.6223], ["Be", 0.7611, 0.975, 0.5341], ["N", 0.9962, 0.5877, 0.6044], ["O", 0.3232, 0.66, 0.5379], ["Be", 0.6969, 0.6828, 0.6496], ["Mg", 0.1901, 0.3621, 0.5517], ["Mg", 0.1137, 0.4358, 0.7369], ["O", 0.6122, 0.1923, 0.471], ["O", 0.4754, 0.9666, 0.8893], ["O", 0.5695, 0.2774, 0.7409], ["Be", 0.7284, 0.0515, 0.8227], ["O", 0.8559, 0.2291, 0.8732], ["Mg", 0.8045, 0.9856, 0.7378], ["N", 0.7313, 0.0368, 0.6413], ["O", 0.111, 0.7576, 0.8043], ["Mg", 0.6647, 0.5978, 0.7725]]}, "definitions": "The barrier for holes is the channel's valence edge less the insulator's, and that for electrons is the insulator's conduction edge less the channel's. By our own rule, the glass's valence edge passes over one filled level for every 20 anions, which in oxides usually puts it 0.2 to 0.7 eV under the highest, and with nitrogen can put it further. Its conduction edge passes over up to as many empty levels that are spread over fewer than ten atoms.", "run_times": ["r²SCAN and HSE06 on the channel's crystal in our DFT code (8 atoms): 52 s on 16 vCPUs (AMD EPYC).", "melt, quench and vibrations of the glass with PET-MAD, 6 runs (147 atoms): 3,899 to 4,101 s each on 4 vCPUs (AMD EPYC).", "r²SCAN relaxation of the glass in our DFT code, 6 runs (147 atoms): 151 to 404 s each on 16 vCPUs (AMD EPYC, Intel Xeon).", "levels of the glass in our DFT code, once with HSE06 and twice with dielectric-dependent PBE0, 6 runs (147 atoms): 211 to 841 s each on 16 vCPUs (AMD EPYC, Intel Xeon).", "melt and quench of the insulator on the channel with PET-MAD, 10 runs (328 atoms): 1,598 to 2,712 s each on 16 vCPUs (AMD EPYC).", "r²SCAN relaxation of the stack in our DFT code, 10 runs (328 atoms): 395 to 664 s each on 16 vCPUs (AMD EPYC, Intel Xeon)."]}